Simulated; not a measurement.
{"formula": "Lu2Ti4O11", "space_group": "C2/c", "property": "point defect", "of": {"defect": "Ti vacancy", "site": ["Ti", "8f", 0.0319, 0.4815, 0.4031]}, "method": {"name": "HSE06 supercell at one k-point, with the atoms held where r²SCAN left them after a search in PBEsol, and corrected for its size", "program": "VASP 6.6.1, with our DFT code for the band gap and the permittivities, and pydefect 0.10.1 for the correction"}, "notes": ["At a charge of −2 or above, the vacancy's holes can bond the anions around it in many ways. So further starting structures brought those anions together, or moved one towards the empty site. The most promising new structures, if any, were also relaxed in r²SCAN, and count where it finds them clearly lower. A still lower one isn't ruled out.", "Only the nearest neighbours are listed, so longer bonds may be left out.", "In such a compound of Ti, HSE06's gap may be too wide as well as too narrow, and the levels' depths err with it.", "The remaining notes are on the crystal's structure and ground state.", "In a wide-gap oxide of Ti, V, Nb, Ta, Mo or W, the gap in r²SCAN is typically 0 to 15% below the measured edge of absorption, by our tests."], "caution": "Some of these results are doubtful; see the notes after them.", "structure": {"cell": {"a": 13.235, "b": 4.991, "c": 12.79, "beta": 111.08}, "sites": [["Lu", "8f", 0.1883, -0.0021, 0.1156], ["Ti", "8f", 0.0319, 0.4815, 0.4031], ["Ti", "8f", 0.1118, 0.0161, 0.8236], ["O", "4e", 0, 0.6819, 0.25], ["O", "8f", 0.0427, 0.1607, 0.1681], ["O", "8f", 0.0763, 0.3504, 0.5551], ["O", "8f", 0.1275, 0.2024, 0.9545], ["O", "8f", 0.1641, 0.3103, 0.39], ["O", "8f", 0.2202, 0.1539, 0.7885]], "relaxed_in": "r²SCAN", "starting_structure": "a guess, made by putting other elements into another crystal's structure, and relaxing or resizing it with learned potentials"}, "values": {"host_band_gap_eV": 4.81, "stable_charges": [2, 0, -1, -2, -4], "transition_levels": [{"charges": "+2/0", "above_valence_band_eV": 1.36, "below_conduction_band_eV": 3.44}, {"charges": "0/-1", "above_valence_band_eV": 1.77, "below_conduction_band_eV": 3.04}, {"charges": "-1/-2", "above_valence_band_eV": 2.18, "below_conduction_band_eV": 2.62}, {"charges": "-2/-4", "above_valence_band_eV": 2.26, "below_conduction_band_eV": 2.55}]}, "ground_state": {"method": "r²SCAN", "program": "our DFT code", "energy_above_hull_meV_per_atom": 5, "magnetic_order": "none"}, "notes_on_the_results": {"notes": ["Charges from +2 to −4 were calculated, in a supercell of 102 atoms whose images lie 10.0 Å apart. There, at one mean-value k-point, away from Γ, VASP relaxed 78 defect structures with PBEsol, and then, with r²SCAN, the best at each charge that the defect held. A relaxation stops, often at its first step in the second functional, once it is predicted to gain under 4 meV more in the first or 8 meV in the second, and that gain is counted. One that runs out of steps may have up to 50 meV left. The size correction (after Kumagai and Oba) uses a static permittivity of 18 to 47 by axis. Of two sites it is on the one that is lowest at a charge of −4, by 0.18 eV in PBEsol. Its other charges were started only there, and on another site its levels may differ.", "VASP then ran HSE06 on seven of the defect's structures and on the perfect cell, with the atoms held. Those are the states that were stable in r²SCAN or might become so, and the hybrid hasn't tested any other charge. The valence-band top is the perfect cell's highest level, moved by r²SCAN's step from its k-point to the true top, and the gap of 4.8 eV is HSE06's by our DFT code.", "As the Fermi level rises through the gap, the defect's charge goes from +2 to 0, then −1, then −2, then −4. (+2/0) lies 1.36 eV above the valence-band top and 3.44 eV below the conduction-band bottom. It takes more than one electron at once (negative U), and there the charge +1 lies 0.16 eV higher. (0/−1) lies 1.77 eV above the valence-band top and 3.04 eV below the conduction-band bottom. (−1/−2) lies 2.18 eV above the valence-band top and 2.62 eV below the conduction-band bottom. (−2/−4) lies 2.26 eV above the valence-band top and 2.55 eV below the conduction-band bottom. It takes more than one electron at once (negative U), and there the charge −3 lies 0.41 eV higher.", "Counting from the valence-band top, the study from r²SCAN's energies, in the same gap, has (+2/+1) at 1.19 eV; (+1/0) at 1.22 eV; (0/−1) at 1.63 eV; (−1/−2) at 2.00 eV; (−2/−4) at 2.14 eV.", "At a charge of −4, its 6 nearest O (at first 1.89 to 2.10 Å away) move about 0.25 Å outwards. At a charge of −2, its 6 nearest O (at first 1.89 to 2.10 Å away) move by up to 0.4 Å outwards and 0.2 Å inwards, and two O have formed a bond of 1.48 Å. At a charge of −1, with one unpaired electron and 92% of the atoms' spin on two O, its 6 nearest O (at first 1.89 to 2.10 Å away) move by up to 0.3 Å outwards and 0.2 Å inwards, and two O have formed a bond of 1.32 Å. At a charge of 0, one O atom nearby moves 1.5 Å towards the site, and then has 2 O at 1.46 Å. At a charge of +2, one O atom nearby moves 1.6 Å, and then has 2 O at 1.39 to 1.50 Å, while one other O atom moves 1.3 Å, and 4 atoms have between them formed 3 O–O bonds of 1.39 to 1.50 Å.", "At a charge of +1, HSE06 leaves a force of 1.8 eV/Å, net of any in the perfect cell, on an atom of a localised state that misses being stable by 0.16 eV, so that state might gain up to some tenths of an eV by relaxing."], "on_the_method": {"known_error": "This sort of defect wasn't checked systematically, but donors' levels deeper than 0.1 eV were 0.3 eV from measured ones on average, and anion vacancies' 0.5 eV."}}, "run_times": {"this_property": ["Our DFT code, r²SCAN single point (34 atoms, 30 k-points): 36 s on 4 vCPUs (Intel Xeon).", "Our DFT code, HSE06 single point with band energies (34 atoms, 25 k-points, bands at 5 k-points): 3.6 min on 16 vCPUs (AMD EPYC).", "Our DFT code, r²SCAN single point with band energies (34 atoms, 54 k-points, bands at 4 k-points): 7 s on 16 vCPUs (AMD EPYC).", "Our DFT code, r²SCAN DFPT Γ-point phonons, permittivity and Born charges with their ground state (34 atoms, 30 k-points, further k-points of its own for the field's response): 2.1 min on 16 vCPUs (AMD EPYC).", "pydefect, finite-size charge corrections, 72 runs: 2 to 3 s each on 4 vCPUs, summing to 3.0 min.", "Its runs, timed or not, include those on the perfect crystal, and the semilocal search for the defect's structures."]}}